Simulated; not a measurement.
{"formula": "La6PtBr10", "space_group": "P-1", "property": "relaxed structure and formation energy", "method": {"name": "r²SCAN+rVV10", "program": "dft"}, "notes": ["The values with spin–orbit coupling rest on a further run, with no atom moved. All the others leave it out.", "The hull is built from a list of measured and predicted phases of these elements, in the same method. Most of those were relaxed by a learned potential and then loosely by DFT, which in a few left the potential's cell as it was.", "In our tests the cohesive energies of 22 transition metals missed by 0.4 eV per atom on average, and a compound carries its elements' errors in proportion.", "A label such as La1 counts that element's sites, in the structure's order.", "The formation energy is relative to double hcp La, fcc Pt and solid Br₂.", "Our list of phases has no other structure of this formula, so none was compared."], "caution": "Some of these results are doubtful; see the notes after them.", "values": {"formation_energy_eV_per_atom": -1.982, "energy_above_hull_meV_per_atom": 19, "cohesive_energy_eV_per_atom": 4.71, "band_gap_eV": 0.38, "gap_is_direct": true, "least_direct_gap_eV": 0.38, "density_g_per_cm3": 5.4, "volume_Å3_per_atom": 33.03, "magnetic_order": "none", "formation_energy_with_spin_orbit_eV_per_atom": -1.98, "band_gap_with_spin_orbit_eV": 0.36, "least_direct_gap_with_spin_orbit_eV": 0.36, "dimensions_of_bonding": 3, "is_polar": false, "nearest_neighbours_Å": {"La–Pt": 2.83, "La–Br": 3.01}, "neighbours": {"La1": "1 Pt at 2.96 Å, 6 Br at 3.06 to 3.39 Å and 2 La at 3.99 and 4.03 Å", "La2": "1 Pt at 2.83 Å, 5 Br at 3.01 to 3.12 Å and 4 La at 3.99 to 4.21 Å", "La3": "1 Pt at 2.92 Å, 6 Br at 3.01 to 3.35 Å and 3 La (2 at 4.03 and 1 at 4.10 Å)", "Pt": "6 La (2 at 2.83, 2 at 2.92 and 2 at 2.96 Å) [octahedron, angles 86 to 94°]", "Br1 and Br4": "3 La at 3.01 to 3.35 Å", "Br2": "4 La at 3.04 to 3.39 Å", "Br3": "3 La (2 at 3.03 and 1 at 3.12 Å)", "Br5": "4 La at 3.10 to 3.21 Å"}, "lowest_mixture_of_other_formulas": [{"formula": "La2Br5", "space_group": "P2_1/m", "share_of_atoms": 0.549, "formation_energy_eV_per_atom": -2.213, "structure_is_from": "the Materials Project"}, {"formula": "La3PtBr3", "space_group": "I4_132", "share_of_atoms": 0.412, "formation_energy_eV_per_atom": -1.755, "structure_is_by_analogy": true}, {"formula": "LaBr", "space_group": "P6_3/mmc", "share_of_atoms": 0.039, "formation_energy_eV_per_atom": -1.605, "structure_is_by_analogy": true}], "energy_above_that_mixture_meV_per_atom": 19}, "structure": {"cell": {"a": 7.821, "b": 9.889, "c": 9.338, "alpha": 119.69, "beta": 99.64, "gamma": 106.03}, "sites": [["La", "2i", -0.0023, 0.6551, 0.8419], ["La", "2i", 0.1267, 0.0417, 0.7515], ["La", "2i", 0.3924, 0.1751, 0.2488], ["Pt", "1a", 0, 0, 0], ["Br", "2i", 0.1328, 0.3891, 0.8814], ["Br", "2i", 0.1603, 0.7016, 0.5756], ["Br", "2i", 0.2698, 0.035, 0.4567], ["Br", "2i", 0.4387, 0.5165, 0.317], ["Br", "2i", 0.4435, 0.8311, 0.0467]], "relaxed_in": "r²SCAN+rVV10", "before_relaxation": {"source": "a guess, made by putting other elements into a known structure and scaling its cell", "space_group": "P-1", "cell": {"a": 7.582, "b": 9.539, "c": 9.562, "alpha": 107.33, "beta": 97.06, "gamma": 104.79}, "sites": [["La", "2i", 0.0295, 0.7114, 0.9132], ["La", "2i", 0.1153, 0.0407, 0.7565], ["La", "2i", 0.351, 0.1268, 0.1677], ["Pt", "1a", 0, 0, 0], ["Br", "2i", 0.0862, 0.3729, 0.8173], ["Br", "2i", 0.2189, 0.7389, 0.6493], ["Br", "2i", 0.2635, 0.0895, 0.466], ["Br", "2i", 0.3569, 0.4562, 0.2753], ["Br", "2i", 0.4535, 0.8149, 0.0927]]}}, "notes_on_the_results": {"notes": ["DFT reaches this structure both by itself and after a learned potential has taken the relaxation's first steps. No distortion of lower symmetry was looked for, except any that an order of spins or orbitals brings, so the crystal may be unstable against one.", "With a gap as narrow as this crystal's, r²SCAN+rVV10 can put the wrong valley lowest, as it does in Ge.", "The crystal's relaxation moved far from the starting structure.", "Through its 6 Br, La1 shares edges with 4 La, and corners with 7 La (La–Br–La 81 to 172°). Through its 5 Br, La2 shares edges with 2 La, and corners with 8 La (La–Br–La 81 to 172°). Through its 6 Br, La3 shares edges with 5 La, and corners with 5 La (La–Br–La 81 to 155°). That count leaves out Pt.", "No moments survive from a start with parallel spins.", "The band gap is direct, at the zone-boundary point k = (0.5, −0.5, 0). Here k is in the reciprocal axes of the conventional cell.", "Spin–orbit coupling changes the gap by at most a third, and on average narrows the direct gaps by under a third of the least one, so the bands are taken not to be inverted by it.", "In r²SCAN+rVV10, a gap as narrow as this crystal's is often half the real one, or less."], "on_the_method": {"known_error": "On compounds with a large volume per atom in our tests, it missed measured formation enthalpies by 0.06 eV per atom and volumes by 1.7% on average. Its competing phases and elements may have used any of our builds. Put on one zero, their energies agreed within 0.13 meV per atom in nine of ten, but about one magnetic run in fifty ended in another state."}}, "run_times": {"relaxation_and_ground_state": ["The learned potential PET-MAD, first guess at the structure, which DFT may not use (17 atoms): 17 s on 4 vCPUs (Intel Xeon).", "r²SCAN+rVV10 single point, 6 runs (17 atoms): from 8 s (3×3×3 k-mesh, spin-polarised) to 29 s (96 k-points) on 16 vCPUs, summing to 95 s.", "r²SCAN+rVV10 relaxation, 3 runs (17 atoms): from 10 s (3×3×3 k-mesh, 2 steps) to 58 s (36 k-points, 7 steps) on 16 vCPUs, summing to 87 s.", "r²SCAN+rVV10 single point with band energies, 3 runs (17 atoms, 48 k-points): from 22 s (bands at 24 k-points) to 27 s (bands at 156 k-points) on 16 vCPUs (Intel Xeon), summing to 74 s.", "r²SCAN+rVV10+SOC single point with band energies, 2 runs (17 atoms, 36 k-points): 37 s (bands at 13 k-points) and 64 s (with a search for the band edges over many further k-points) on 16 vCPUs (Intel Xeon).", "Together these used 96 vCPU-minutes."]}}